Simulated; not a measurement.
{"formula": "CaPtF6", "space_group": "P-31c", "property": "relaxed structure and formation energy", "method": {"name": "r²SCAN", "program": "our DFT code", "known_error": "On oxides and halides in our tests, it missed measured formation enthalpies by 0.07 eV per atom and volumes by 1% on average. Its competing phases and elements may have used any of our builds. Put on one zero, their energies agreed within 0.13 meV per atom in nine of ten, but about one magnetic run in fifty ended in another state."}, "notes": ["A learned potential took the relaxation's first steps, and DFT finished it. No distortion of lower symmetry was looked for, except any that an order of spins or orbitals brings, so the crystal may be unstable against one.", "The values with spin–orbit coupling rest on a further run, with no atom moved. All the others leave it out. In our tests on six compounds, our DFT code and VASP differed by 0.01 eV per atom on average in the coupling's effect on the formation energy.", "The hull is built from a list of measured and predicted phases of these elements, in the same method. Most of those were relaxed by a learned potential and then loosely by DFT, which in a few left the potential's cell as it was.", "In our tests the cohesive energies of 22 transition metals missed by 0.4 eV per atom on average, and a compound carries its elements' errors in proportion.", "The formation energy is relative to fcc Ca, fcc Pt and F₂ molecules.", "In our tests on compounds of Rh, Ir, Pd, Pt or Au with oxygen or a halogen, the gap in r²SCAN was typically 30 to 50% narrower than HSE06's, which may itself be too wide.", "With spin–orbit coupling a gap in r²SCAN is usually too narrow, so it needn't be nearer the real one than the gap without."], "structure": {"cell": {"a": 5.175, "c": 9.996}, "sites": [["Ca", "2c", "1/3", "2/3", 0.25], ["Pt", "2b", 0, 0, 0], ["F", "12i", -0.0024, 0.3013, 0.1148]], "relaxed_in": "r²SCAN", "before_relaxation": {"source": "a calculated one from the Alexandria database", "space_group": "P-31c", "cell": {"a": 5.306, "c": 10.047}, "sites": [["Ca", "2c", "1/3", "2/3", 0.25], ["Pt", "2b", 0, 0, 0], ["F", "12i", 0.0032, 0.302, 0.1154]]}}, "values": {"formation_energy_eV_per_atom": -2.587, "energy_above_hull_meV_per_atom": 0, "cohesive_energy_eV_per_atom": 4.22, "band_gap_eV": 3.16, "gap_is_direct": true, "least_direct_gap_eV": 3.16, "density_g_per_cm3": 5.0, "volume_Å3_per_atom": 14.49, "magnetic_order": "none", "formation_energy_with_spin_orbit_eV_per_atom": -2.606, "band_gap_with_spin_orbit_eV": 2.99, "least_direct_gap_with_spin_orbit_eV": 2.99, "dimensions_of_bonding": 3, "is_polar": false, "nearest_neighbours_Å": {"Pt–F": 1.94, "Ca–F": 2.27}, "neighbours": {"Ca": "6 F at 2.27 Å [CaF₆ octahedron, angles 87 to 97°]", "Pt": "6 F at 1.94 Å [PtF₆ octahedron]", "F": "1 Pt at 1.94 Å and 1 Ca at 2.27 Å"}, "shortest_distances_of_other_pairs_Å": {"Ca–Pt": 3.89}, "lowest_mixture_of_other_formulas": [{"formula": "PtF4", "space_group": "Fdd2", "share_of_atoms": 0.625, "formation_energy_eV_per_atom": -1.44, "structure_is_from": "the Materials Project"}, {"formula": "CaF2", "space_group": "Fm-3m", "share_of_atoms": 0.375, "formation_energy_eV_per_atom": -4.245, "structure_is_from": "the Materials Project"}], "energy_above_that_mixture_meV_per_atom": -95}, "measured": ["Measured on CaPtF6 (LiSbF6 type, R-3): density 4.86 g/cm³ (powder).", "Measured on CaPtF6 (R-3): volume 14.64 Å³/atom (diffraction)."], "notes_on_the_results": {"notes": ["Through its 6 F, Ca shares corners with 6 Pt. Through its 6 F, Pt shares corners with 6 Ca.", "Another structure of this formula, a measured one (COD 1536602) in space group R-3, lies 1 meV per atom below the crystal, which counts as a tie, and has nearly the same volume.", "No moments survive from a start with parallel spins.", "The band gap is direct, at M."]}, "run_times": {"relaxation_and_ground_state": ["The learned potential PET-MAD, first guess at the structure, which DFT may not use (16 atoms): 19 s on 4 vCPUs (AMD EPYC).", "Our DFT code, r²SCAN single point, 3 runs (16 atoms): from 9 s (32 k-points) to 12 s (48 k-points, spin-polarised) on 4 vCPUs (AMD EPYC), summing to 32 s.", "Our DFT code, r²SCAN relaxation (16 atoms, 48 k-points, 6 steps): 10 s on 4 vCPUs (AMD EPYC).", "Our DFT code, r²SCAN single point with band energies, 2 runs (16 atoms, 48 k-points): 11 s (bands at 6 k-points) and 17 s (bands at 53 k-points) on 4 vCPUs (AMD EPYC).", "Our DFT code, r²SCAN+SOC single point with band energies, 2 runs (16 atoms, 32 k-points): 9 s (with a search for the band edges over many further k-points) and 10 s (bands at 9 k-points) on 16 vCPUs (AMD EPYC).", "Together these used 11 vCPU-minutes."]}}